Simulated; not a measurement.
{"formula": "IrSn", "space_group": "P6/mmm", "property": "orbital make-up of the electronic states", "method": {"name": "r²SCAN, with Löwdin's projections of the states", "program": "our DFT code", "known_error": "In our tests on 61 crystals, our DFT code and VASP agreed within 0.05 eV on a centre and 1 point on a share nine times in ten, but another choice of orbitals often changes a share by 10 to 60% of itself, and typically moves a centre by 0.1 eV, or by 0.3 for an early metal's d and 0.7 for a metal's p."}, "notes": ["Our DFT code projects the states on free atoms' orbitals, made orthogonal by Löwdin's method, and our own script averages over energy, so counts and shares are approximate.", "A shell's centre is the mean energy of the middle 80% of its filled states, over all its element's atoms, and its marks are the means around their 10% and 90% points. Its count includes its share of the bonds, so a formally empty shell has one too.", "Energies are from the Fermi level, and states are counted down to −12 eV, or −17 for Sn 5s and Sn 5p. A shell may have gaps between its marks, so its centre is a mean and needn't be a level. Weight in a distant band can pull a mark far out, and the centre too.", "Densities of states are of both spins, and are converged to about 5%, except beside narrow peaks and in dips. Those at the Fermi level are averaged over about 0.1 eV, so beside a steep edge they take in its tail.", "The rest of the states lies in shells that aren't named, such as most elements' outer s, or in no orbital, as between the atoms. Most metals' empty p shells aren't projected on, so their neighbours' counts and shares take in part of that weight.", "These states are calculated without spin–orbit coupling, which would split Ir 5d and Sn 5p."], "structure": {"cell": {"a": 5.62, "c": 4.342}, "sites": [["Ir", "3f", 0.5, 0, 0], ["Sn", "1a", 0, 0, 0], ["Sn", "2d", "1/3", "2/3", 0.5]], "relaxed_in": "r²SCAN", "starting_structure": "a guess, made by putting other elements into another crystal's structure, and relaxing or resizing it with learned potentials"}, "values": {"filled_shells": {"Ir 5d": {"electrons_per_atom": 8.2, "centre_eV": -2.95, "lower_mark_eV": -5.7, "upper_mark_eV": -0.8}, "Sn 5s": {"electrons_per_atom": 1.4, "centre_eV": -8.27, "lower_mark_eV": -10.5, "upper_mark_eV": -3.3}, "Sn 5p": {"electrons_per_atom": 2.5, "centre_eV": -4.23, "lower_mark_eV": -7.7, "upper_mark_eV": -1.3}}, "states_at_the_fermi_level_per_eV_per_atom": 0.26, "mean_states_per_eV_per_atom_in_ranges_from_the_fermi_level": {"−1.5 to 0 eV": 0.91, "−0.3 to 0 eV": 0.27, "0 to 0.3 eV": 0.27, "0 to 1.5 eV": 0.42}, "shares_at_the_fermi_level_percent": {"Ir 5d": 47, "Sn 5p": 42, "Sn 5s": 5, "the rest": 6}, "states_at_the_fermi_level_per_eV_per_atom_of_its_element": {"Ir 5d": 0.24, "Sn 5s": 0.027, "Sn 5p": 0.22}}, "ground_state": {"method": "r²SCAN", "program": "our DFT code", "energy_above_hull_meV_per_atom": 78, "magnetic_order": "none"}, "notes_on_the_results": {"notes": ["Within 1.5 eV of the Fermi level the density of states, per eV and atom and averaged over about 0.1 eV, is highest (1.71) at −1.15 eV. It stays above half of that from −1.38 to −0.58 eV. Within 1.5 eV of the Fermi level it is lowest (0.26) at the Fermi level.", "The remaining notes are on the crystal's structure and ground state.", "The crystal lies 78 meV per atom above another structure of this formula, a measured one (COD 1522618) in space group P6_3/mmc."]}, "run_times": {"this_property": ["Our DFT code, r²SCAN single point with density of states (6 atoms, 392 k-points, 2,940-point k-mesh for the density of states): 25 s on 4 vCPUs (Intel Xeon)."]}}